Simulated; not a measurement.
{"film": "amorphous In–Al oxide (In:Al = 2:1)", "defect": "one added H", "series": "Added H atoms in amorphous In–Al oxide (In:Al = 2:1), from site to site", "method": "Plane-wave PAW DFT in our DFT code, at the one k-point (¼, ¼, ¼) and at the film's own fixed lattice. r²SCAN found the structures, with the middle of a smooth cutoff at 330 eV in the searches and then at 540 eV. HSE06, DD-PBE0 and HISS are single points at those structures, at 510 eV. DD-PBE0 has 1/ε∞ = 0.284 of exact exchange, by the film's calculated ε∞, and HISS is a double range-separated hybrid. An even number of electrons was relaxed without spin, and then tested for a lower magnetic state in r²SCAN, but in the hybrids only at saddles with a narrow gap. \"HSE06, relaxed\" is no single point, but has each structure converged again in HSE06. At each charge DFT relaxed starting structures about the site, and for a full shell that stayed there a learned potential proposed more. The lowest form at the site was taken, which needn't be the lowest in the cell. Where hops were searched, it then settled, step by step, into any lower minimum that it reaches with its electrons kept, either over less than 0.2 eV or, if that minimum is no hop away, by a way no higher than its lowest hop. Values are for the settled form unless they say otherwise. H was searched throughout one sphere, of radius 3.5 Å about an O, so its forms lie at different places. At +1 it's a hydroxyl. At −1 it was searched as H⁻ on metal, and separately as a hydroxyl beside two electrons that metals trap within 4.2 Å of the H, and a level takes the lower of those in each method unless it says otherwise. That second search mostly began by drawing two metals together as the O between them made way, or by making room for a lone pair on any Sn, Sb or Ge. It had no learned potential, hops or settling, so how fast its form arises is unknown, and charge 0 wasn't started from it. A formation energy has the Fermi level at the conduction edge, counts O from ½O₂ and H from ½H₂ at rest, and has Kumagai and Oba's correction for a charge's images. A level (q/q′) is the Fermi level at which those charges tie. Levels are counted from the same method's conduction edge in the perfect cell, with its atoms at rest, so a negative one is in the gap and a positive one in the band. That edge is at Γ, from a 2×2×2 mesh. Electrons that spread over more than a quarter of the atoms are the band's, and give no value. Atoms' shares and charges, lengths and harmonic wavenumbers are r²SCAN's. A free energy adds the ideal gas and three modes for each atom that comes or goes, and no other change in the film's vibrations or edges. To see whether the glass itself had relaxed, each full shell's form was undone, with any missing O put back in the best of up to 25 holes. A form one hop away wasn't, and may include such a gain. It's the end of one of the lowest few hops, and others may end lower. A metal counts as bonded to O and to H within 2.65 and 2.45 Å for In and 2.35 and 2.2 Å for Al. A bond to O is broken or made if it passes that by 0.15 Å on both sides. Coordinates are in Å from the O, the vacant site, the H or the middle of two H.", "film's_making": "The film is modelled by 6 cubic and periodic cells of 150 atoms, with no surface and no hydrogen of their own. They're fully oxidised (In at +3, Al at +3), so no cation dopes them, and they have no carriers. A learned potential cooled each from a melt, at 30 K/ps from 1,900 to 700 K, at no pressure. Its cations began mixed at random, and cells so small can't show whether they would separate. r²SCAN relaxed the cells to zero pressure, though a cube keeps a shear stress, mostly of 1 to 2 GPa, and aged them: it put a vacancy (neutral, and +2) or a proton at each O, or a hydride beside each metal atom, relaxed, undid that and relaxed again, and kept forms that were over 0.04 eV lower with no O–O or metal–metal bond. A wider search can still find lower ones. A sputtered or ALD film isn't made so, and its structure may differ.", "known_errors": "A random sample of defects was repeated, across some tens of amorphous oxides of In or Sn with various other cations. At the same structures, 34 r²SCAN levels differed in VASP by 0.03 eV, and 70 formation energies by 0.05 (root mean squares; 2 and 4% of the gap). From each method's conduction edge, 136 levels lay on average 0.53 eV higher in r²SCAN than in the RPA with G₀W₀'s edge, and 0.38 higher in HSE06 (20 and 14% of G₀W₀'s gap). DD-PBE0's and HISS's differed from the RPA's by 2 and 4% of it (root mean squares), though their gaps are 19 and 23% wider. None of those was a one-electron level, or that of a hydroxyl's own search. At 16 sites in ten oxides with other cations than In, Ga and Zn, about 50% more starts were added to r²SCAN's search for a hydroxyl at −1. Fourteen kept their energy within 0.05 eV. One came out 0.09 eV higher, and one 0.74 lower, which lowers its level by about a third of r²SCAN's gap. The following tests are of the same methods in amorphous In–Ga–Zn oxides. At 34 sites r²SCAN's search was repeated with twice the effort and another seed. Of their 60 forms, 49 kept their energy within 0.05 eV. Seven came out lower, by up to 0.4 eV (about 30% of r²SCAN's gap), and four higher, by up to 0.75. Forms in five compositions were relaxed again in cells eight times as large, in r²SCAN at the lower cutoff and with no new search. Some bare vacancies then gave their electrons to the band, and fell by 0.4 to 1.5 eV (30% of r²SCAN's gap or more), so the small cell can hold forms that a film wouldn't. They were all three neutral ones whose filled level lay within 0.3 eV of the conduction edge, three of 13 from there to 0.7, and seven of nine at +1 within 0.6, but none of 13 deeper forms. With electrons kept at the defect, 39 levels moved by 0.05 eV (root mean square; 4% of that gap), and 81 formation energies by 0.06, but 20 others, in which more than five atoms move over 0.5 Å, by 0.18 (15%). Those tests were made before the hydroxyl was searched at −1. With about twice the starts its energy stayed within 0.05 eV at 17 of 24 sites, fell at six, by up to 0.3 eV (about 25% of r²SCAN's gap), and rose at one, by 0.4. A site then also starts from the whole cell's other minima, which lowered about one in eight, by a median of 0.3 eV and up to 1.2. Others may be missed by as much. In cells eight times as large, 20 forms with two electrons trapped beside one H were relaxed again too. Five of the nine whose filled level lay over r²SCAN's conduction edge or within 0.3 eV of it gave them to the band, but none of 11 deeper ones. With their electrons kept, their levels moved by 0.05 eV (root mean square; 3% of r²SCAN's gap). With the hydroxyl, 13 r²SCAN levels differed in VASP by 0.02 eV (2% of the gap), and 11 lay on average 0.57 eV over the RPA's, HSE06's 0.36 over, DD-PBE0's 0.04 under and HISS's 0.06 over (19, 12, 1 and 2% of G₀W₀'s gap). The correction for images puts its whole charge at the H, which by a model of two point charges lowers its level by about 0.02 eV.", "lab_check": "Nothing that this method gives for defects in this film has been checked against measurements. Against six measured amorphous oxides with Sn or Mg, HSE06's gaps were on average 31% too narrow, and HISS's and DD-PBE0's 12 and 15% off (root mean squares). What follows is of the same method in oxides of In, Ga and Zn alone. We found no measured thermodynamic level or formation energy of this defect in an amorphous film, so those and their trends with composition are unchecked. r²SCAN and HSE06 make H a shallow donor in crystalline ZnO, In₂O₃ and β-Ga₂O₃, as H or muonium is observed to be, while DD-PBE0 and HISS put its (+1/−1) level 0.3 eV under β-Ga₂O₃'s conduction edge. In dense amorphous InGaZnO₄ each method makes the lowest H⁺ stabler than the lowest H⁻ up to the conduction edge, in all eight cells, and in HSE06 no neutral atom was stable at any of 58 sites, as measured carriers and muons imply. A hydroxyl beside two trapped electrons, which was searched after that check, is stabler than the cell's lowest H⁺ at the edge in one of them in DD-PBE0 and HISS, and in none in r²SCAN or HSE06. With no bar set, H⁻'s filled level there (at the 50 or so sites where it stood out from the valence band) was on average 27% shallower in HSE06 than a measured state that grows with H but may be OH's, and 3 to 6% deeper in HISS and DD-PBE0. Five of hydrogen's harmonic wavenumbers in crystalline ZnO and In₂O₃ were 5.3% from measured ones in r²SCAN (root mean square, with the stretches' anharmonicity taken out), which just misses our bar of 5%. HSE06's gap of amorphous InGaZnO₄ is 21% under measured ones, and DD-PBE0's and HISS's are 8 to 9% over.", "cell": {"atoms": "In40 Al20 O90", "side_Å": 12.43, "film's_density_g/cm³": 5.73}, "site": "cell 5, site 149, an O that was chosen at random, apart from its cell's others", "cell's_gap_eV": {"r²SCAN": 1.72, "HSE06": 2.73, "DD-PBE0": 3.75, "HISS": 3.64, "HSE06, relaxed": 2.78}, "calculated_static_permittivity_in_the_correction": 13.7, "charges": [{"charge": "+1", "starting_structures": "59, of which 13 went to another place or bonding", "hydrogen_is": "a hydroxyl", "hydrogen": [{"nearest_O_Å": 0.971, "next_O_Å": 2.03, "between_those_O_Å": 2.83, "nearest_O's_metals": "In at 2.34 Å (6 O), In at 2.37 Å (6 O), In at 2.49 Å (7 O)", "Bader_charge_e": 0.56}], "from_the_chosen_site_Å": 3.59, "film's_change": {"furthest_move": "In by 0.35 Å", "bonds_broken": "1 In–O", "bonds_made": "1 In–O"}, "atoms_within_3.5_Å_xyz": "H 0.00 0.00 0.00; O -0.77 0.24 0.54; O 0.57 -1.47 -1.28; In -1.57 -2.02 -0.12; O 2.14 0.72 -1.45; In -2.13 1.17 -1.16; O -0.37 1.73 -2.14; In 2.45 -1.27 -0.30; In -0.11 1.47 2.43; O -2.25 -0.84 -1.62; In 0.76 0.04 -2.85; In 1.09 2.68 -0.80; O 1.51 -2.60 1.09; O -0.14 3.05 0.94", "H's_wavenumbers_cm⁻¹": [3641, 831, 729], "formation_energy_eV": {"r²SCAN": -0.88, "HSE06": -0.8, "DD-PBE0": -0.4, "HISS": -0.54, "HSE06, relaxed": -0.79}, "of_which_the_images'_correction_in_r²SCAN_eV": 0.1, "to_add_for_a_free_energy_eV": {"for its H, against 0.05 bar of H₂": {"100 °C": 0.44, "250 °C": 0.56}}}, {"charge": "0", "searched_without": "any start from the hydroxyl beside trapped electrons, which with one electron may be a form too, and the lowest", "starting_structures": "2, of which 2 gave electrons to the conduction band", "no_form": "r²SCAN found none here, and the hybrids weren't tried."}, {"charge": "−1", "searched_as": "H⁻ on metal", "starting_structures": "45, of which 7 went to another place or bonding and 12 gave electrons to the conduction band", "hydrogen_is": "H on metal", "hydrogen": [{"nearest_O_Å": 2.266, "its_metals": "In at 1.76 Å (5 O), In at 1.96 Å (5 O)", "Bader_charge_e": -0.4}], "from_the_chosen_site_Å": 3.18, "film's_change": {"furthest_move": "O by 0.90 Å", "move_over_0.5_Å": "2 O and 2 In", "bonds_broken": "4 In–O", "bonds_made": "3 In–O"}, "atoms_within_3.5_Å_xyz": "H 0.00 0.00 0.00; In -0.56 -0.12 -1.66; In -0.56 1.75 0.67; O -0.73 0.15 2.14; O 1.74 1.62 0.65; O 1.83 -1.62 0.55; In 1.82 -0.14 2.08; O -0.49 2.38 -1.38; O -2.56 -0.37 -1.09; O 1.34 0.35 -2.58; O -0.01 -2.16 -2.01; O -1.28 -2.69 0.71; In 2.84 1.22 -1.17; In -0.90 -1.91 2.54; In 0.55 -3.26 -0.32; O -2.58 2.03 0.97", "H's_wavenumbers_cm⁻¹": [1764, 1028, 651], "highest_filled_Kohn–Sham_level_with_over_8%_on_H,_where_near_or_over_the_valence_edge_eV": {"r²SCAN": -1.24, "HSE06": -2.05, "DD-PBE0": -3.04, "HISS": -2.85, "HSE06, relaxed": -2.13}, "formation_energy_eV": {"r²SCAN": 1.15, "HSE06": 0.95, "DD-PBE0": 0.5, "HISS": 0.56, "HSE06, relaxed": 0.91}, "of_which_the_images'_correction_in_r²SCAN_eV": 0.07, "to_add_for_a_free_energy_eV": {"for its H, against 0.05 bar of H₂": {"100 °C": 0.33}}}, {"charge": "−1", "searched_as": "a hydroxyl beside two trapped electrons", "starting_structures": "89, of which 12 went to another place or bonding, 40 gave electrons to the conduction band and 7 trapped their charge elsewhere in the film", "hydrogen_is": "a hydroxyl", "hydrogen": [{"nearest_O_Å": 0.97, "next_O_Å": 2.09, "between_those_O_Å": 2.79, "nearest_O's_metals": "In at 2.18 Å (6 O), In at 2.19 Å (5 O), In at 2.59 Å (4 O)", "Bader_charge_e": 0.6}], "trapped_electrons": {"of_the_highest_filled_level": "In with 4 O has 21% (and gains 0.60 e), In with 5 O has 9% (and gains 0.22 e)", "closest_of_those_metals": "In–In at 2.74 Å, against 3.07 in the perfect film"}, "from_the_chosen_site_Å": 2.44, "film's_change": {"furthest_move": "In by 0.91 Å", "move_over_0.5_Å": "2 In and 3 O", "bonds_broken": "3 In–O", "bonds_made": "4 In–O"}, "atoms_within_3.5_Å_xyz": "H 0.00 0.00 0.00; O -0.28 0.93 0.03; O 1.72 -0.80 -0.87; O 0.80 -1.36 1.70; In 2.31 0.99 0.04; Al -0.60 -2.35 1.26; In -1.16 1.73 -1.80; In -1.57 1.66 1.64; O -2.11 -1.82 0.41; O 0.51 1.01 -2.90; O -1.83 -0.30 2.57; In 1.12 -1.26 -2.78; In 2.48 -2.13 0.50; O -0.71 -2.26 -2.37; O -2.54 2.24 -0.15; O 0.38 -3.37 0.20", "H's_wavenumbers_cm⁻¹": [3642, 764, 706], "trapped_electrons'_Kohn–Sham_level_eV": {"r²SCAN": 0.12, "HSE06": -0.25, "DD-PBE0": -1.06, "HISS": -0.53, "HSE06, relaxed": -0.71}, "formation_energy_eV": {"r²SCAN": 0.54, "HSE06": 0.33, "DD-PBE0": -0.04, "HISS": 0.2, "HSE06, relaxed": 0.19}, "of_which_the_images'_correction_in_r²SCAN_eV": 0.06, "to_add_for_a_free_energy_eV": {"for its H, against 0.05 bar of H₂": {"100 °C": 0.43}}, "relaxed_at_+1,_in_r²SCAN_at_the_lower_cutoff": {"over_the_form_given_at_+1_eV": 0.57, "film's_furthest_atom_from_its_first_place_Å": 0.96}}], "level_(+1/−1)_from_the_conduction_edge_eV": {"r²SCAN": 0.71, "HSE06": 0.57, "DD-PBE0": 0.18, "HISS": 0.37, "HSE06, relaxed": 0.49}, "that_level_with_each_form_at_−1_eV": {"searched as H⁻ on metal": {"r²SCAN": 1.02, "HSE06": 0.88, "DD-PBE0": 0.45, "HISS": 0.55, "HSE06, relaxed": 0.85}, "searched as a hydroxyl beside two trapped electrons": {"r²SCAN": 0.71, "HSE06": 0.57, "DD-PBE0": 0.18, "HISS": 0.37, "HSE06, relaxed": 0.49}}, "stable_charge_at_the_conduction_edge,_before_any_hop": {"r²SCAN": "+1", "HSE06": "+1", "DD-PBE0": "+1", "HISS": "+1", "HSE06, relaxed": "+1"}, "those_methods_agree_on_it": true, "notes": ["At charge +1, it settled outside the places or the bonding that were searched, and the values are for where it went.", "In the first form at −1, the film doesn't go back once the defect is undone, but in r²SCAN stays 0.23 eV over where it began.", "In the second form at −1, in r²SCAN and HSE06, the highest filled level lies over the conduction edge or within 0.3 eV of it, so in a larger cell the band may take its electrons.", "In the second form at −1, the film doesn't go back once the defect is undone, but in r²SCAN stays 0.35 eV over where it began."], "note_on_the_runs": "A run of rough relaxations has up to four, with the time of all and the steps of the longest.", "run_times": ["rough r²SCAN relaxations of a search, in our DFT code, 59 runs (150 to 151 atoms): 49 to 1,142 s each on 4 vCPUs (AMD EPYC, Intel Xeon).", "relaxations with a learned potential, and not DFT, 2 runs (151 atoms): 4 s each on one shared H100.", "r²SCAN relaxation and single point, in our DFT code, 6 runs (150 to 151 atoms): 121 to 470 s each on 8 vCPUs (AMD EPYC, Intel Xeon).", "single points in HSE06, DD-PBE0, HISS, with the search for lower states, in our DFT code, 4 runs (150 to 151 atoms): 504 to 862 s each on 16 vCPUs (AMD EPYC, Intel Xeon).", "HSE06 relaxation and single point, in our DFT code, 4 runs (150 to 151 atoms): 261 to 859 s each on 16 vCPUs (AMD EPYC, Intel Xeon).", "r²SCAN force constants by finite differences, in our DFT code, 3 runs (151 atoms): 143 to 432 s each on 8 vCPUs (Intel Xeon).", "the molecule H₂ in each method, in our DFT code (2 atoms): 43 s on one H200.", "single points in r²SCAN, HSE06, DD-PBE0, HISS, with the search for lower states, in our DFT code (150 atoms): 1,736 s on 32 vCPUs (AMD EPYC).", "single points in HSE06, with the search for lower states, in our DFT code (150 atoms): 30 s on one H100."]}